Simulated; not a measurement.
{"series": "Si in place of Al at the grain boundaries of IrAl (CsCl type)", "what_changes": "the boundary", "about": "These values are gathered from the members' own records, and the series may have further members that aren't given here. A pair of members is compared in the methods that have both. The methods disagree on it if two put it in opposite orders, each by more than any stated margin, and it's otherwise too close to tell if one is within that margin. Signs are counted likewise. A percentage is null where the mean size is within the margin. Agreement between methods doesn't show that they're right.", "quantities": [{"quantity": "segregation energy, in eV: the guest's lowest form at the boundary less its lowest in the bulk, so negative where it's bound", "methods_and_checks": ["r²SCAN relaxations, from a learned potential's search, with the other methods as single points on those structures, scaled to their own lattices. They're at 0 K, with one guest in a small periodic cell. A guest is kept to its named sort of site, in the bulk too, though it may prefer another. In our tests on 6 cases in conducting compounds, twice the area moved the lowest segregation energy by 0.03 eV on average (3% of the mean size, and at most 0.05 eV), and the change in the work of separation by 0.02 eV on average (2% of the mean size, and at most 0.03 eV). Harder searches on other potentials found a form over 0.05 eV lower, in the bulk or at the boundary, in 1 of 20 random cases, and on the faces in 1 of 20. The wider cells were of NiAl, RuAl and TiN, the searches were in those, ZrN and TaN, and neither had a silicide or an antisite. Too few measurements could be compared to pass or fail our segregation energies in conducting compounds. Against the only one, a loosely measured free energy in NiAl, r²SCAN bound the guest too strongly, by 438% of the measured size."], "members": [{"member": "Σ3 (112)[1-10] symmetric tilt boundary", "r²SCAN": -0.49, "PBEsol": -0.45, "RPBE": -0.46}, {"member": "Σ5 (310)[001] symmetric tilt boundary", "r²SCAN": -0.8, "PBEsol": -0.75, "RPBE": -0.72}, {"member": "Σ3 (111)[1-10] symmetric tilt boundary", "r²SCAN": -1.06, "PBEsol": -0.97, "RPBE": -0.94}], "agreement": {"margin": 0.05, "all methods": {"on_each_member's_sign": {"agree": 3, "disagree": 0}, "on_each_pair's_order": {"agree": 3, "disagree": 0}}, "PBEsol against r²SCAN": {"on_each_member's_sign": {"agree": 3, "disagree": 0}, "on_each_pair's_order": {"agree": 3, "disagree": 0}, "mean_difference": 0.06, "mean_absolute_difference_as_percent_of_the_mean_size": 7.7, "mean_absolute_difference_in_changes_between_members_as_percent_of_their_mean_size": 8.8}, "RPBE against r²SCAN": {"on_each_member's_sign": {"agree": 3, "disagree": 0}, "on_each_pair's_order": {"agree": 3, "disagree": 0}, "mean_difference": 0.0767, "mean_absolute_difference_as_percent_of_the_mean_size": 9.8, "mean_absolute_difference_in_changes_between_members_as_percent_of_their_mean_size": 15.8}}}, {"quantity": "change in the ideal work of separation, in eV for each guest, when the boundary is parted into two free faces, with the guest in its lowest form on or just under either face", "methods_and_checks": ["r²SCAN relaxations, from a learned potential's search, with the other methods as single points on those structures, scaled to their own lattices. They're at 0 K, with one guest in a small periodic cell. A guest is kept to its named sort of site, in the bulk too, though it may prefer another. In our tests on 6 cases in conducting compounds, twice the area moved the lowest segregation energy by 0.03 eV on average (3% of the mean size, and at most 0.05 eV), and the change in the work of separation by 0.02 eV on average (2% of the mean size, and at most 0.03 eV). Harder searches on other potentials found a form over 0.05 eV lower, in the bulk or at the boundary, in 1 of 20 random cases, and on the faces in 1 of 20. The wider cells were of NiAl, RuAl and TiN, the searches were in those, ZrN and TaN, and neither had a silicide or an antisite. Too few measurements could be compared to pass or fail our changes to cohesion in conducting compounds. r²SCAN had the right sign for 0 of 2 guests that mechanical tests find to strengthen NiAl's boundaries, or for 2 of 2 with the guest left where the cut finds it. No other compound was checked."], "members": [{"member": "Σ3 (112)[1-10] symmetric tilt boundary", "r²SCAN": -0.98, "PBEsol": -0.83, "RPBE": -0.86}, {"member": "Σ5 (310)[001] symmetric tilt boundary", "r²SCAN": -0.77, "PBEsol": -0.59, "RPBE": -0.71}, {"member": "Σ3 (111)[1-10] symmetric tilt boundary", "note": "So its faces are metastable, and the value of a guest that disturbs them is unsure by up to about 0.3 eV.", "r²SCAN": -0.65, "PBEsol": -0.62, "RPBE": -0.6}], "agreement": {"margin": 0.05, "all methods": {"on_each_member's_sign": {"agree": 3, "disagree": 0}, "on_each_pair's_order": {"agree": 2, "disagree": 0, "too_close_to_tell": 1}}, "PBEsol against r²SCAN": {"on_each_member's_sign": {"agree": 3, "disagree": 0}, "on_each_pair's_order": {"agree": 2, "disagree": 0, "too_close_to_tell": 1}, "mean_difference": 0.12, "mean_absolute_difference_as_percent_of_the_mean_size": 15.0, "mean_absolute_difference_in_changes_between_members_as_percent_of_their_mean_size": 45.5}, "RPBE against r²SCAN": {"on_each_member's_sign": {"agree": 3, "disagree": 0}, "on_each_pair's_order": {"agree": 3, "disagree": 0}, "mean_difference": 0.0767, "mean_absolute_difference_as_percent_of_the_mean_size": 9.6, "mean_absolute_difference_in_changes_between_members_as_percent_of_their_mean_size": 21.2}}}]}